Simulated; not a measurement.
{"formula": "BaAu6Ge4", "space_group": "P1", "property": "orbital make-up of the electronic states", "method": {"name": "r²SCAN, with Löwdin's projections of the states", "program": "our DFT code", "known_error": "In our tests on 61 crystals, our DFT code and VASP agreed within 0.05 eV on a centre and 1 point on a share nine times in ten, but another choice of orbitals often changes a share by 10 to 60% of itself, and typically moves a centre by 0.1 eV, or by 0.3 for an early metal's d and 0.7 for a metal's p."}, "notes": ["Our DFT code projects the states on free atoms' orbitals, made orthogonal by Löwdin's method, and our own script averages over energy, so counts and shares are approximate.", "A shell's centre is the mean energy of the middle 80% of its filled states, over all its element's atoms, and its marks are the means around their 10% and 90% points. Its count includes its share of the bonds, so a formally empty shell has one too.", "Energies are from the Fermi level, and states are counted down to −12 eV, or −17 for Ba 5p, Ge 4s and Ge 4p. A shell may have gaps between its marks, so its centre is a mean and needn't be a level. Weight in a distant band can pull a mark far out, and the centre too.", "Densities of states are of both spins, and are converged to about 5%, except beside narrow peaks and in dips. Those at the Fermi level are averaged over about 0.1 eV, so beside a steep edge they take in its tail.", "The rest of the states lies in shells that aren't named, such as most elements' outer s, or in no orbital, as between the atoms. Most metals' empty p shells aren't projected on, so their neighbours' counts and shares take in part of that weight.", "The empty d shell of Ba is projected on for the shares, and not for the counts.", "The d shell of Ba is wide enough to take in part of the neighbours' states, so its weight at the Fermi level can be too high.", "These states are calculated without spin–orbit coupling, which would split Au 5d and Ba 5p."], "caution": "The crystal's structure or ground state is in some doubt; see the notes after the results.", "values": {"filled_shells": {"Ba 5p": {"electrons_per_atom": 6.0, "centre_eV": -13.92, "lower_mark_eV": -14.0, "upper_mark_eV": -13.3}, "Au 5d": {"electrons_per_atom": 9.6, "centre_eV": -4.92, "lower_mark_eV": -6.3, "upper_mark_eV": -3.4}, "Ge 4s": {"electrons_per_atom": 1.7, "centre_eV": -8.53, "lower_mark_eV": -10.9, "upper_mark_eV": -2.3}, "Ge 4p": {"electrons_per_atom": 2.9, "centre_eV": -3.51, "lower_mark_eV": -7.0, "upper_mark_eV": -0.6}}, "states_at_the_fermi_level_per_eV_per_atom": 0.29, "mean_states_per_eV_per_atom_in_ranges_from_the_fermi_level": {"−1.5 to 0 eV": 0.36, "−0.3 to 0 eV": 0.29, "0 to 0.3 eV": 0.34, "0 to 1.5 eV": 0.35}, "shares_at_the_fermi_level_percent": {"Ge 4p": 53, "Au 5d": 15, "Ba 5d": 8, "Ge 4s": 7, "the rest": 18}, "states_at_the_fermi_level_per_eV_per_atom_of_its_element": {"Ba 5d": 0.25, "Au 5d": 0.079, "Ge 4s": 0.058, "Ge 4p": 0.42}}, "structure": {"cell": {"a": 6.513, "b": 6.4, "c": 6.967, "alpha": 77.09, "beta": 59.1, "gamma": 91.88}, "sites": [["Ba", "1a", 0, 0, 0], ["Au", "1a", 0.0994, 0.6134, 0.5258], ["Au", "1a", 0.14, 0.1262, 0.3851], ["Au", "1a", 0.467, 0.824, 0.0521], ["Au", "1a", 0.4531, 0.9337, 0.5042], ["Au", "1a", 0.3873, 0.5024, 0.7446], ["Au", "1a", 0.8317, 0.4853, 1.0134], ["Ge", "1a", 0.1007, 0.4872, 0.1912], ["Ge", "1a", 0.4683, 0.3483, 0.416], ["Ge", "1a", 0.5543, 0.2567, -0.055], ["Ge", "1a", 0.7494, 0.8423, 0.6333]], "relaxed_in": "r²SCAN", "starting_structure": "a calculated one from the Alexandria database"}, "ground_state": {"method": "r²SCAN", "program": "our DFT code", "energy_above_hull_meV_per_atom": 102, "magnetic_order": "none"}, "notes_on_the_results": {"notes": ["Within 1.5 eV of the Fermi level the density of states, per eV and atom and averaged over about 0.1 eV, is highest (0.42) at +1.30 eV. Within 1.5 eV of the Fermi level it is lowest (0.28) at −0.10 eV.", "The remaining notes are on the crystal's structure and ground state.", "The crystal's relaxation moved far from the starting structure."]}, "run_times": {"this_property": ["Our DFT code, r²SCAN single point with density of states, 2 runs (11 atoms, 6×6×6 k-mesh, 1,452-point k-mesh for the density of states): 3.1 to 4.7 min each on 16 vCPUs (Intel Xeon).", "Of these, the runs added for the analysis of the shells (methods run: r²SCAN) used 75 vCPU-minutes.", "Of these, the runs added for the analysis of the Fermi level (methods run: r²SCAN) used 49 vCPU-minutes.", "A calculation may also rest on runs that weren't added for it."]}}